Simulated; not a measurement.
{"formula": "Ce2PaS6", "space_group": "Immm", "property": "Bader charges", "method": {"name": "r²SCAN, with Bader's analysis of the density", "program": "our DFT code", "known_error": "In our tests on over 100 crystals, our DFT code's and VASP's mean charges of an element differed by 0.01 e in the median, and by about 0.3 e at most, in perchlorates, where our DFT code's match a calculation with all the electrons."}, "notes": ["A Bader charge is not an oxidation state: in a salt it's usually smaller, and in an alloy it also counts how the atoms share the space.", "Our own script averages the atoms' charges, and gives any maximum of the density on a bond between two like atoms of a non-metal or metalloid to those atoms.", "Electrons between the atoms, as in an electride, count as an atom's unless the density has a maximum there.", "The values leave out spin–orbit coupling.", "The remaining notes are on the crystal's structure and ground state.", "Few compounds of Pa have been made, so a missing competing phase is likelier than usual.", "r²SCAN leaves the 4f electron of trivalent Ce at the Fermi level, which can make an insulator a metal. A partly filled 4f shell has several states in r²SCAN, and a calculation can end in one that is up to 0.1 eV per atom above the lowest.", "r²SCAN can give a metal moments that are too large, or that the real one lacks, and can choose the wrong order."], "caution": "The crystal's structure or ground state is in some doubt; see the notes after the results.", "values": {"mean_charges_e": {"Ce": 1.97, "Pa": 2.38, "S": -1.06}, "mean_basin_volumes_Å3": {"Ce": 18.8, "Pa": 18.5, "S": 26.1}}, "structure": {"cell": {"a": 4.672, "b": 6.592, "c": 13.79}, "sites": [["Ce", "4i", 0, 0, 0.3329], ["Pa", "2a", 0, 0, 0], ["S", "4h", 0, 0.2634, 0.5], ["S", "8l", 0, 0.2459, 0.1612]], "relaxed_in": "r²SCAN", "starting_structure": "a calculated one from the Alexandria database"}, "ground_state": {"method": "r²SCAN", "program": "our DFT code", "energy_above_hull_meV_per_atom": 0, "magnetic_order": "antiferromagnetic", "kind_of_order_is_decided_in_this_method": false}, "notes_on_the_results": {"notes": ["The remaining notes are on the crystal's structure and ground state.", "The magnetic order is undecided, since the lowest states are too close to rank with confidence."]}, "run_times": {"this_property": ["Our DFT code, r²SCAN single point with Bader charges (18 atoms, 216 k-points, spin-polarised): 75 s on 16 vCPUs (Intel Xeon)."]}}